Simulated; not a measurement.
{"formula": "PtGe", "space_group": "P6_3/mmc", "property": "plasma frequency and Fermi velocity", "method": {"name": "r²SCAN", "program": "The DFT code and BoltzTraP2 26.3.1", "known_error": "In our tests on 28 metals, its plasma frequencies missed the measured ones by 13% in the median and were mostly too high, most of all in the magnets Fe and FeSn, at 1.7 and 2.6 times the measured."}, "notes": ["BoltzTraP2 interpolated the bands from 3906 irreducible k-points. The sums over the Fermi surface are at 300 K, without spin–orbit coupling. The plasma frequency is Drude's, unscreened. All electrons are taken to have one mean free path λ, which isn't calculated. Correlations that make electrons heavier are left out."], "structure": {"cell": {"a": 3.835, "c": 5.379}, "sites": [["Pt", "2a", 0, 0, 0], ["Ge", "2c", "1/3", "2/3", 0.25]], "relaxed_in": "r²SCAN", "starting_structure": "a calculated one from the Alexandria database"}, "values": {"plasma_frequency_eV": 7.49, "rms_fermi_velocity_1e5_m_per_s": 9.51, "resistivity_times_mean_free_path_1e-16_ohm_m2": 8.8, "lowest_plasma_frequency_eV": 6.42, "highest_plasma_frequency_eV": 7.97, "resistivity_times_mean_free_path_along_best_axis_1e-16_ohm_m2": 7.84, "resistivity_times_mean_free_path_along_worst_axis_1e-16_ohm_m2": 11.6}, "ground_state": {"method": "r²SCAN", "program": "dft", "energy_above_hull_meV_per_atom": 33, "magnetic_order": "none"}, "notes_on_the_results": {"notes": ["The plasma frequency is 7.97 eV in the ab plane and 6.42 along c, with a root mean square of 7.49. On their own k-mesh, these sums have 0.41 states per eV and atom at the Fermi level.", "The resistivity times λ is 7.84 × 10⁻¹⁶ Ω m² in the ab plane and 11.6 along c, with a harmonic mean of 8.80.", "The remaining notes are on the crystal's structure and ground state.", "The crystal lies 33 meV per atom above another structure of this formula, a measured one (COD 2107071) in space group Pnma."]}, "run_times": {"this_property": ["r²SCAN single point with band energies, 7 runs (4 atoms, 800 k-points): from 8 s (bands at 95 k-points) to 20 s (bands at 549 k-points) on 4 vCPUs (AMD EPYC), summing to 95 s.", "r²SCAN single point with band energies, 3 runs (4 atoms, 800 k-points): from 8 s (bands at 1,482 k-points) to 18 s (bands at 1,953 k-points) on 16 vCPUs (AMD EPYC), summing to 40 s.", "BoltzTraP2, band interpolation and Boltzmann transport, 4 runs (4 atoms, 4 bands): from 11 s (231 irreducible k-points) to 27 s (1,482 irreducible k-points) on 4 vCPUs (AMD EPYC), summing to 61 s.", "BoltzTraP2, band interpolation and Boltzmann transport (4 atoms, 4 bands, 3,906 irreducible k-points): 2.6 min on 32 vCPUs (AMD EPYC).", "Together these used 1.7 vCPU-hours."]}}